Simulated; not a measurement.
{"material": "amorphous Zr₆₃Zn₃₇ oxide", "family": "optical oxide films and glasses", "design": {"base": "Zr", "second": "Zn", "second_percent": 37, "third": null, "third_percent": 0, "fourth": null, "fourth_percent": 0}, "nominal_atomic_percent": {"O": 61.98, "Zn": 14.07, "Zr": 23.95}, "method": "One cell of this glass, which learned potentials quenched from the melt and DFT then relaxed. One cell's values scatter about the glass's. Springs kept the hot anions from pairing. So fast a quench leaves more disorder than a real glass has, and the composition may really crystallise or unmix. VASP then calculated the cells in r²SCAN+rVV10 at one k-point, without spin. A cell counts as relaxed if no force is over 0.15 eV/Å. A learned potential proposes how the ions follow a strain or a field, and directions in which it slides are pinned. That can leave one cell's modulus a fifth too high. The moduli are Voigt's averages, an upper bound. Neighbours are counted within 1.32 times the cation's usual distance to its three nearest anions, and their means are over the cations. The mean bond length averages each kind of bond's median. The formation energy is from the elements' crystals and molecules, whose runs had their own cutoff and k-meshes, with no correction. The electrons' responses are plain r²SCAN's. The spectrum is of independent electrons on a finer mesh, with the empty bands raised by HSE06's shift. Tauc's line is fitted where α is 30,000 to 200,000 per cm, and no gap is given where it ends well below the cells' lowest transitions. The index is at 633 nm, from ε∞ in a finite field, with that spectrum's dispersion.", "check_against_measurements": {"summary": "Against measurements on dense films and bulk glasses of oxides and oxynitrides, this method's mean error, and its root-mean-square error in a change, were: density 1% low and 5% (45 cases); Young's modulus 18% low and 21% (29 cases); index 1% high and 3% (34 cases); dielectric constant κ 3% low and 37% (76 cases); Tauc gap 13% low and 23% (31 cases, and 1 with no value). Over amorphous materials of all sorts, they were 1% high and 2% for 50 bond lengths, and 1% high and 13% for 53 coordination numbers. No formation energy or thermal conductivity was compared.", "properties": {"density": {"bar": "met", "least_change_taken_as_resolved": "12%"}, "Young's modulus": {"bar": "missed, with an error in a change of 21% (23% among films), against a bar of 11% and 64% for predicting no change", "least_change_taken_as_resolved": "26%"}, "refractive index": {"bar": "missed, with an error in a change of 4.1% among films, against a bar of 3.5% and 19% for predicting no change", "least_change_taken_as_resolved": "7%"}, "dielectric constant κ": {"bar": "missed, with an error in a change of 37% (45% among films), against a bar of 15% and 90% for predicting no change", "least_change_taken_as_resolved": "57%"}, "Tauc gap": {"bar": "missed, with an error in a change of 23%, against a bar of 9% and 39% for predicting no change", "least_change_taken_as_resolved": "26%"}, "mean bond length": {"bar": "missed, with an error in a change of 2.7% among films, against a bar of 2% and 22% for predicting no change", "least_change_taken_as_resolved": "4%"}, "mean coordination number": {"bar": "missed, with an error in a change of 13% (15% among films), against a bar of 10% and 69% for predicting no change", "least_change_taken_as_resolved": "17%"}}}, "known_limit": "In the comparison with measurements, five of nine films with much La or Zr had a calculated κ of 1.6 to 1.8 times the measured one, though two of LaLuO₃ had a third too little. So a rise in κ that comes from adding either may not be real.", "atoms_in_the_cell": {"O": 62, "Zn": 14, "Zr": 24}, "density_g_per_cm3": 5.742, "youngs_modulus_gpa": 144.355, "mean_coordination": 5.921, "mean_bond_length_angstrom": 2.103, "formation_energy_ev_per_atom": -3.077, "bulk_modulus_gpa": 137.905, "shear_modulus_gpa": 54.451, "failures": [], "structure_from_the_learned_potential": {"cubic_cell_side_angstrom": 10.576, "positions_angstrom": {"O": [[6.681, 4.35, 3.972], [10.43, 1.245, 0.987], [7.181, 5.028, 6.555], [2.658, 4.875, 7.685], [2.743, 8.495, 10.384], [3.378, 1.035, 5.879], [4.782, 9.909, 4.086], [0.885, 2.395, 7.736], [10.365, 6.009, 4.176], [7.231, 6.133, 9.276], [9.046, 3.858, 4.793], [3.979, 4.05, 4.683], [1.849, 6.154, 2.385], [4.546, 4.64, 1.433], [5.636, 3.067, 7.138], [10.179, 9.671, 2.924], [7.69, 6.951, 4.124], [8.191, 1.453, 4.461], [2.768, 0.545, 0.649], [4.632, 1.571, 2.443], [5.171, 1.117, 10.358], [0.009, 8.077, 0.56], [0.08, 8.451, 5.005], [8.638, 9.71, 6.447], [7.533, 3.591, 9.657], [9.42, 6.441, 1.893], [0.245, 0.783, 5.558], [8.461, 2.818, 7.142], [7.786, 0.867, 9.315], [4.74, 6.374, 9.903], [7.798, 8.641, 9.266], [4.966, 3.564, 9.727], [1.817, 5.553, 10.351], [4.32, 7.883, 2.003], [5.17, 0.415, 7.914], [7.606, 1.278, 1.501], [1.329, 3.3, 4.841], [2.482, 3.03, 2.342], [10.192, 3.038, 9.752], [5.044, 6.756, 4.073], [4.869, 6.25, 7.268], [4.063, 8.685, 8.009], [5.653, 1.763, 4.805], [6.134, 8.444, 6.584], [5.761, 9.898, 1.847], [2.203, 0.156, 8.52], [1.136, 7.411, 7.842], [2.977, 8.821, 5.805], [10.121, 3.865, 2.04], [8.135, 8.97, 1.235], [10.374, 10.159, 9.407], [10.462, 4.722, 7.115], [2.163, 6.384, 5.437], [8.898, 6.842, 7.072], [9.778, 5.664, 9.656], [2.127, 8.641, 3.048], [2.275, 2.879, 9.991], [7.41, 9.563, 3.873], [2.293, 0.578, 3.469], [7.612, 4.225, 1.543], [6.857, 6.729, 1.285], [5.453, 8.998, 10.053]], "Zn": [[4.978, 4.892, 3.268], [0.953, 8.504, 9.467], [0.226, 5.353, 0.889], [8.82, 10.062, 8.26], [9.905, 9.923, 1.013], [1.219, 1.551, 2.227], [2.496, 4.478, 5.804], [3.134, 7.112, 3.831], [1.21, 4.395, 3.178], [1.637, 9.759, 4.707], [4.553, 4.458, 7.979], [7.862, 8.005, 5.858], [1.792, 0.922, 6.826], [5.989, 6.158, 5.61]], "Zr": [[6.963, 10.189, 0.151], [3.806, 2.644, 0.744], [10.252, 2.777, 6.004], [3.27, 6.746, 0.634], [8.513, 5.137, 3.317], [5.941, 7.691, 8.568], [8.624, 7.246, 0.086], [3.002, 7.185, 7.13], [9.243, 10.292, 4.664], [6.339, 8.013, 2.811], [3.637, 9.922, 2.319], [0.025, 6.728, 6.117], [0.895, 1.332, 9.673], [8.495, 4.855, 8.045], [3.864, 10.195, 9.507], [6.225, 4.972, 0.169], [8.823, 2.79, 0.718], [7.063, 3.134, 5.56], [6.199, 2.057, 8.755], [1.061, 4.362, 8.9], [0.256, 7.673, 2.899], [3.618, 2.14, 4.194], [6.515, 0.742, 3.262], [4.647, 9.935, 6.197]]}}, "structure_relaxed_by_dft": {"cubic_cell_side_angstrom": 10.581, "positions_angstrom": {"O": [[6.681, 4.356, 3.967], [10.443, 1.26, 0.974], [7.179, 5.032, 6.562], [2.646, 4.864, 7.694], [2.748, 8.496, 10.377], [3.391, 1.025, 5.88], [4.779, 9.937, 4.091], [0.871, 2.388, 7.743], [10.387, 5.995, 4.171], [7.238, 6.139, 9.282], [9.048, 3.853, 4.788], [3.977, 4.048, 4.678], [1.841, 6.161, 2.378], [4.532, 4.667, 1.429], [5.631, 3.069, 7.142], [10.208, 9.691, 2.923], [7.708, 6.955, 4.119], [8.199, 1.453, 4.467], [2.81, 0.53, 0.663], [4.648, 1.588, 2.444], [5.185, 1.126, 10.357], [0.015, 8.067, 0.57], [0.064, 8.445, 5.005], [8.642, 9.718, 6.446], [7.527, 3.598, 9.659], [9.414, 6.452, 1.897], [0.241, 0.781, 5.559], [8.454, 2.816, 7.148], [7.798, 0.869, 9.32], [4.746, 6.387, 9.905], [7.794, 8.651, 9.272], [4.962, 3.566, 9.741], [1.83, 5.567, 10.348], [4.324, 7.886, 2.012], [5.194, 0.408, 7.909], [7.612, 1.286, 1.506], [1.332, 3.283, 4.854], [2.478, 3.021, 2.35], [10.179, 3.05, 9.738], [5.059, 6.765, 4.074], [4.858, 6.249, 7.278], [4.066, 8.694, 8.009], [5.659, 1.769, 4.808], [6.14, 8.423, 6.585], [5.77, 9.901, 1.854], [2.209, 0.17, 8.525], [1.129, 7.396, 7.852], [2.987, 8.809, 5.797], [10.12, 3.874, 2.035], [8.153, 8.989, 1.229], [10.384, 10.156, 9.419], [10.457, 4.716, 7.117], [2.163, 6.386, 5.448], [8.907, 6.843, 7.078], [9.792, 5.67, 9.664], [2.131, 8.636, 3.052], [2.261, 2.875, 10.007], [7.411, 9.564, 3.878], [2.298, 0.57, 3.478], [7.609, 4.234, 1.539], [6.862, 6.745, 1.272], [5.452, 9.011, 10.059]], "Zn": [[4.971, 4.906, 3.268], [0.961, 8.503, 9.479], [0.244, 5.387, 0.904], [8.828, 10.061, 8.263], [9.922, 9.937, 1.006], [1.204, 1.539, 2.249], [2.503, 4.476, 5.808], [3.147, 7.129, 3.857], [1.21, 4.393, 3.191], [1.628, 9.754, 4.718], [4.541, 4.455, 7.992], [7.879, 8.008, 5.857], [1.8, 0.932, 6.824], [5.988, 6.179, 5.63]], "Zr": [[6.961, 10.203, 0.152], [3.803, 2.64, 0.748], [10.249, 2.774, 6.004], [3.278, 6.746, 0.647], [8.515, 5.133, 3.315], [5.946, 7.697, 8.579], [8.636, 7.254, 0.087], [2.999, 7.191, 7.147], [9.246, 10.298, 4.657], [6.353, 8.016, 2.806], [3.64, 9.925, 2.326], [0.026, 6.712, 6.117], [0.881, 1.346, 9.655], [8.493, 4.855, 8.057], [3.867, 10.204, 9.512], [6.225, 4.977, 0.165], [8.823, 2.798, 0.714], [7.063, 3.141, 5.557], [6.206, 2.06, 8.755], [1.051, 4.374, 8.911], [0.257, 7.678, 2.902], [3.62, 2.135, 4.197], [6.52, 0.747, 3.264], [4.662, 9.935, 6.196]]}}, "run_times": ["melt and quench on the learned potential PET-MAD-S 1.6 (with VASP's single points, to correct its pressure), 6 runs (100 atoms): 4,101 to 4,735 s each on 4 vCPUs (Intel Xeon).", "r²SCAN+rVV10 relaxation in VASP, 6 runs (100 atoms): 552 to 2,035 s each on 16 vCPUs (AMD EPYC, Intel Xeon).", "r²SCAN response to a field in VASP, 4 runs (100 atoms): 1,118 to 2,393 s each on 16 vCPUs (AMD EPYC, Intel Xeon).", "r²SCAN+rVV10 force constants in VASP, 4 runs (100 atoms): 985 to 1,940 s each on 16 vCPUs (AMD EPYC, Intel Xeon).", "r²SCAN+rVV10 elastic constants in VASP, 6 runs (100 atoms): 1,798 to 3,273 s each on 16 vCPUs (AMD EPYC, Intel Xeon).", "HSE06 levels in VASP, 4 runs (100 atoms): 327 to 381 s each on 16 vCPUs (AMD EPYC).", "r²SCAN optical spectrum in VASP, 4 runs (100 atoms): 673 to 1,291 s each on 16 vCPUs (AMD EPYC, Intel Xeon)."]}